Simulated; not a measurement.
{"formula": "SrCu2GeSe4", "space_group": "Ama2", "property": "point defect", "of": {"defect": "Ge on Cu's site"}, "method": {"name": "r²SCAN supercell at one k-point, searched from several starting structures in PBEsol, corrected for its size, and set against HSE06's band edges", "program": "VASP 6.6.1, with our DFT code for the band edges and the permittivity, and pydefect 0.10.1 for the correction"}, "notes": ["Charges from +3 to +1 were calculated, in a supercell of 48 atoms whose images lie 10.8 Å apart. There, at one mean-value k-point, away from Γ, VASP relaxed eleven defect structures with PBEsol, and then, with r²SCAN, the best at each charge that the defect held. A relaxation stops, often at its first step in the second functional, once it is predicted to gain under 4 meV more in the first or 8 meV in the second, and that gain is counted. One that runs out of steps may have up to 50 meV left. The size correction (after Kumagai and Oba) uses a static permittivity of 11.5 to 12.7 by axis.", "Only the nearest neighbours are listed, so longer bonds may be left out.", "The remaining notes are on the crystal's structure and ground state.", "r²SCAN puts Cu's and Ag's filled d levels too high, so such a compound's gap is typically 0.6 to 1.1 eV too narrow, and can close."], "caution": "Some of these results are doubtful; see the notes after them.", "values": {"host_band_gap_eV": 1.7, "stable_charges": [1, 0], "further_charges_may_be_stable": true, "transition_levels": [{"charges": "+1/0", "above_valence_band_eV": 1.65, "below_conduction_band_eV": 0.05, "kind": "shallow donor"}], "formation_energy_with_fermi_level_at_valence_band_top_eV": {"+3": 0.77, "+1": 0.49, "0": 2.13}, "formation_energy_with_fermi_level_in_mid_gap_eV": 1.34, "growth_for_these_energies": {"favours_the_defect": "most", "chemical_potentials_from_elements_at_0_K_eV": {"Ge": 0.0, "Cu": -0.09}, "in_equilibrium_with": ["the phases into which the crystal would decompose, in its place", "elemental Ge", "solid SrSe from the Materials Project", "solid Cu₅Ge₂Se₇ (structure by analogy)", "solid Sr₂Ge₂Se₅ from the Materials Project"]}}, "structure": {"cell": {"a": 10.763, "b": 10.816, "c": 6.57}, "sites": [["Sr", "4a", 0, 0, 0], ["Cu", "8c", 0.1301, 0.2189, 0.4054], ["Ge", "4b", 0.25, 0.3536, 0.903], ["Se", "4b", 0.25, 0.0522, 0.2451], ["Se", "4b", 0.25, 0.3934, 0.2587], ["Se", "8c", 0.0765, 0.2471, 0.7589]], "relaxed_in": "r²SCAN", "starting_structure": "a calculated one from the Materials Project"}, "ground_state": {"method": "r²SCAN", "program": "our DFT code", "energy_above_hull_meV_per_atom": 12, "magnetic_order": "none"}, "notes_on_the_results": {"notes": ["Aligned by the mean electrostatic potential, HSE06's valence-band top lies 0.62 eV below r²SCAN's, and its conduction-band bottom 0.15 eV above r²SCAN's, whose gap is 0.92 eV with the supercell's settings. Unless it is said below, a deep level stays put while those edges move, so its depth changes by that edge's shift.", "The level (+1/0) is shallow: no supercell had that charge, and a hydrogen-like model with a calculated band mass of 0.54 free-electron masses binds it by roughly 0.05 eV.", "At a charge of +1, it has 4 Se at 2.61 to 2.72 Å and 1 Cu at 2.65 Å, where Cu had 4 Se at 2.41 to 2.48 Å and 1 Cu at 2.58 Å, and lies 0.5 Å off the site.", "At a charge of +3 it or the atoms near it can rearrange, but the best such structure that was found misses being stable by 0.28 eV where it comes nearest: it has 4 Se at 2.47 to 2.51 Å and 1 Cu at 2.62 Å, where Cu had 4 Se at 2.41 to 2.48 Å and 1 Cu at 2.58 Å.", "These energies put the crystal 12 meV per atom above its competing phases of other formulas, which is within the functional's error, so it is taken as level with them, which narrows the chemical potentials' range or fixes them.", "No run was made at a charge of 0, so a deeper state there isn't ruled out. No run was made at a negative charge, since the search stops where PBEsol shows no level of the defect's own for more electrons, so such a state isn't ruled out. Not every starting structure settled in the search for a distortion that traps an electron at a charge of +3, so a lower state at a charge of +2 may have been missed."], "on_the_method": {"known_error": "This sort of defect wasn't checked systematically, but donors' levels deeper than 0.1 eV were 0.4 eV from measured ones on average, and anion vacancies' 0.6 eV; formation energies were 0.5 eV off for Schottky and Frenkel pairs, nearly all in halides, and a like calculation of neutral oxygen vacancies was 0.8 eV off."}}, "run_times": {"this_property": ["Our DFT code, r²SCAN single point (16 atoms, 32 k-points): 11 s on 4 vCPUs (Intel Xeon 6975P-C).", "Our DFT code, HSE06 single point with band energies (16 atoms, 63 k-points, bands at 3 k-points): 6.8 min on 16 vCPUs (Intel Xeon).", "Our DFT code, r²SCAN single point with band energies (16 atoms, 63 k-points, bands at 4 k-points): 29 s on 4 vCPUs (Intel Xeon).", "Our DFT code, r²SCAN DFPT Γ-point phonons, permittivity and Born charges with their ground state (16 atoms, 75 k-points, 320-point k-mesh for the density and further k-points of its own for the field's response): 8.2 min on 16 vCPUs (AMD EPYC).", "pydefect, finite-size charge corrections, 13 runs: 2 to 4 s each on 4 vCPUs (Intel Xeon), summing to 38 s.", "Its runs, timed or not, include those on the perfect crystal, and any on an element, but not those behind its hull of competing phases."]}}